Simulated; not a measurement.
{"formula": "MgCo6P4", "space_group": "P-6m2", "property": "vacancy", "of": {"defect": "Co vacancy", "site": ["Co", "3j", 0.5353, 0.4647, 0], "charge": 0}, "method": {"name": "r²SCAN supercell, relaxed in a fixed cell", "program": "dft", "known_error": "In 25 pure metals the vacancy's energy was 0.3 eV from the measured one on average and up to 1.1 eV off; no alloy or metallic compound was checked, and of magnetic compounds only two oxides, whose O vacancies were 0.3 and 0.9 eV too high."}, "notes": ["It is in a ferromagnetic supercell of 66 atoms that repeats every 9.3 Å.", "In the compound the chemical potential of Co is at most its element's, and wherever it is lower, the vacancy costs less by as much.", "An element's sites are numbered in the order in which the structure lists them."], "caution": "The crystal's structure or ground state is in some doubt; see the notes after the results.", "values": {"formation_energy_with_its_atom_put_in_its_element_eV": 1.07, "the_same_with_no_atom_moved_eV": 1.24, "element_as": "ferromagnetic fcc Co (space group Fm-3m, lower in r²SCAN than its usual form)", "change_of_net_moment_muB": -2.6}, "structure": {"cell": {"a": 6.501, "c": 3.355}, "sites": [["Mg", "1a", 0, 0, 0], ["Co", "3j", 0.5353, 0.4647, 0], ["Co", "3k", 0.1995, 0.8005, 0.5], ["P", "1c", "1/3", "2/3", 0], ["P", "3k", 0.8148, 0.1852, 0.5]], "relaxed_in": "r²SCAN", "starting_structure": "a measured one from the Crystallography Open Database"}, "ground_state": {"method": "r²SCAN", "program": "dft", "energy_above_hull_meV_per_atom": 0, "magnetic_order": "ferromagnetic", "kind_of_order_is_decided_in_this_method": false}, "notes_on_the_results": {"notes": ["Of the sites that DFT relaxed, the cheapest is Co1.", "Relaxing moves the nearest atoms: 5 P by 0.02 Å inwards on average; 6 Co by 0.03 Å inwards on average.", "A learned potential (PET-OMat) gave DFT its first guesses, and found no other low minimum by pushing the atoms around this vacancy. Also relaxed: Co2, 0.07 eV higher (its largest move is Mg's 0.08 Å).", "The remaining notes are on the crystal's structure and ground state.", "The magnetic order is undecided, since the lowest states are too close to rank with confidence. DFT often gives a metal weak moments that the real one lacks, so this one's may not be real."]}, "run_times": {"this_property": ["The learned potential PET-OMat, relaxations of a supercell with a vacancy (65 atoms, 2 defect positions): 53 s on 16 vCPUs (AMD EPYC).", "r²SCAN relaxation in a fixed cell, 3 runs (3×3×3 k-mesh, spin-polarised, 4 steps): from 98 s (65 atoms) to 2.9 min (66 atoms) on 16 vCPUs (AMD EPYC), summing to 6.8 min.", "r²SCAN single point, 5 runs (spin-polarised): from 82 s (11 atoms, 1,050 k-points) to 7.3 min (65 atoms, 175 k-points) on 16 vCPUs (AMD EPYC), summing to 18 min.", "r²SCAN single point (11 atoms, 162 k-points, spin-polarised): 12 s on 4 vCPUs (AMD EPYC).", "Together these used 6.9 vCPU-hours.", "Its runs, timed or not, include those on the perfect crystal, but not any shared ones behind its element's energy."]}}